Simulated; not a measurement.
{"formula": "ZnWO4", "space_group": "C2/c", "property": "infrared spectrum", "method": {"name": "r²SCAN+rVV10, from the harmonic vibrations at Γ and the Born charges, with the response to a field in r²SCAN", "program": "dft", "known_error": "In our tests of r²SCAN on 200 measured infrared and Raman lines of 41 crystals, half of the frequencies were within 1.6% and nine in ten within 7%, soft ones worst, but no intensity was compared with a measurement."}, "notes": ["By symmetry, the optical modes are 8Ag + 10Bg, seen in Raman spectra alone; and 7Au + 8Bu, seen in infrared spectra alone.", "Only a few kinds of bond are examined in naming a mode's motion, so it may also stretch others.", "The lines are at their harmonic, transverse frequencies. Stability away from Γ wasn't calculated. Intensities are areas, averaged over directions and for a mole of the formula as it's written. A relative one has the largest as 100, and is null where symmetry forbids the line. Brackets give the direction of the field that is absorbed. Only the main shares of the kinetic energy are given.", "The values leave out spin–orbit coupling.", "The remaining notes are on the crystal's structure and ground state.", "In a wide-gap oxide of Ti, V, Nb, Ta, Mo or W, the gap in r²SCAN+rVV10 is typically 0 to 15% below the measured edge of absorption, by our tests."], "caution": "The crystal's structure or ground state is in some doubt; see the notes after the results.", "structure": {"cell": {"a": 6.424, "b": 12.383, "c": 4.757, "beta": 131.7}, "sites": [["Zn", "4e", 0, 0.119, 0.25], ["W", "4e", 0, 0.5914, 0.25], ["O", "8f", 0.2251, 0.4551, 0.2557], ["O", "8f", 0.2282, 0.3222, 0.7672]], "relaxed_in": "r²SCAN+rVV10", "starting_structure": "a calculated one from the Alexandria database"}, "values": {"infrared_active_lines": 15, "strongest_line_cm-1": 603, "its_intensity_km_per_mol": 1494, "total_intensity_km_per_mol": 4825, "highest_polar_longitudinal_frequency_cm-1": 933, "lines": [{"frequency_cm-1": 70, "symmetry": "Bg", "relative_intensity": null, "raman_active": true, "kinetic_energy": "W 68%, Zn 21%"}, {"frequency_cm-1": 103, "symmetry": "Ag", "relative_intensity": null, "raman_active": true, "kinetic_energy": "Zn 74%, W 21%"}, {"frequency_cm-1": 104, "symmetry": "Au (∥ b)", "relative_intensity": 1, "raman_active": false, "kinetic_energy": "Zn 76%, W 20%"}, {"frequency_cm-1": 135, "symmetry": "Bg", "relative_intensity": null, "raman_active": true, "kinetic_energy": "Zn 59%, W 36%"}, {"frequency_cm-1": 151, "symmetry": "Bu (⊥ b)", "relative_intensity": 6, "raman_active": false, "kinetic_energy": "Zn 49%, O 40%"}, {"frequency_cm-1": 159, "symmetry": "Bg", "relative_intensity": null, "raman_active": true, "kinetic_energy": "O 56%, Zn 24%, W 20%"}, {"frequency_cm-1": 161, "symmetry": "Ag", "relative_intensity": null, "raman_active": true, "kinetic_energy": "W 48%, O 31%, Zn 21%"}, {"frequency_cm-1": 172, "symmetry": "Bu (⊥ b)", "relative_intensity": 19, "raman_active": false, "kinetic_energy": "Zn 55%, O 42%"}, {"frequency_cm-1": 207, "symmetry": "Bg", "relative_intensity": null, "raman_active": true, "kinetic_energy": "Zn 58%, W 22%, O 20%"}, {"frequency_cm-1": 210, "symmetry": "Ag", "relative_intensity": null, "raman_active": true, "kinetic_energy": "O 78%, W 21%"}, {"frequency_cm-1": 212, "symmetry": "Bu (⊥ b)", "relative_intensity": 38, "raman_active": false, "kinetic_energy": "O 77%, W 20%"}, {"frequency_cm-1": 218, "symmetry": "Au (∥ b)", "relative_intensity": 0, "raman_active": false, "kinetic_energy": "O 100%"}, {"frequency_cm-1": 270, "symmetry": "Bu (⊥ b)", "relative_intensity": 1, "raman_active": false, "kinetic_energy": "O 56%, W 26%, Zn 18%"}, {"frequency_cm-1": 300, "symmetry": "Bg", "relative_intensity": null, "raman_active": true, "kinetic_energy": "O 48%, W 36%, Zn 17%"}, {"frequency_cm-1": 340, "symmetry": "Bg", "relative_intensity": null, "raman_active": true, "kinetic_energy": "O 96%"}, {"frequency_cm-1": 363, "symmetry": "Ag", "relative_intensity": null, "raman_active": true, "kinetic_energy": "O 98%"}, {"frequency_cm-1": 390, "symmetry": "Au (∥ b)", "relative_intensity": 1, "raman_active": false, "kinetic_energy": "O 96%"}, {"frequency_cm-1": 391, "symmetry": "Bu (⊥ b)", "relative_intensity": 17, "raman_active": false, "kinetic_energy": "O 72%, Zn 25%"}, {"frequency_cm-1": 402, "symmetry": "Au (∥ b)", "relative_intensity": 17, "raman_active": false, "kinetic_energy": "O 88%"}, {"frequency_cm-1": 425, "symmetry": "Bg", "relative_intensity": null, "raman_active": true, "kinetic_energy": "O 87%"}, {"frequency_cm-1": 451, "symmetry": "Bu (⊥ b)", "relative_intensity": 3, "raman_active": false, "kinetic_energy": "O 91%"}, {"frequency_cm-1": 472, "symmetry": "Ag", "relative_intensity": null, "raman_active": true, "kinetic_energy": "O 97%"}, {"frequency_cm-1": 486, "symmetry": "Bg", "relative_intensity": null, "raman_active": true, "kinetic_energy": "O 92%"}, {"frequency_cm-1": 497, "symmetry": "Ag", "relative_intensity": null, "raman_active": true, "kinetic_energy": "O 99%"}, {"frequency_cm-1": 510, "symmetry": "Au (∥ b)", "relative_intensity": 4, "raman_active": false, "kinetic_energy": "O 99%"}, {"frequency_cm-1": 603, "symmetry": "Bu (⊥ b)", "relative_intensity": 100, "raman_active": false, "kinetic_energy": "O 90%", "motion": "stretches W–O"}, {"frequency_cm-1": 708, "symmetry": "Au (∥ b)", "relative_intensity": 28, "raman_active": false, "kinetic_energy": "O 95%", "motion": "stretches W–O"}, {"frequency_cm-1": 724, "symmetry": "Bg", "relative_intensity": null, "raman_active": true, "kinetic_energy": "O 97%", "motion": "stretches W–O"}, {"frequency_cm-1": 733, "symmetry": "Ag", "relative_intensity": null, "raman_active": true, "kinetic_energy": "O 96%", "motion": "stretches W–O"}, {"frequency_cm-1": 815, "symmetry": "Bu (⊥ b)", "relative_intensity": 77, "raman_active": false, "kinetic_energy": "O 90%", "motion": "stretches W–O"}, {"frequency_cm-1": 816, "symmetry": "Bg", "relative_intensity": null, "raman_active": true, "kinetic_energy": "O 90%", "motion": "stretches W–O"}, {"frequency_cm-1": 901, "symmetry": "Au (∥ b)", "relative_intensity": 9, "raman_active": false, "kinetic_energy": "O 99%", "motion": "stretches W–O"}, {"frequency_cm-1": 914, "symmetry": "Ag", "relative_intensity": null, "raman_active": true, "kinetic_energy": "O 96%", "motion": "stretches W–O"}]}, "ground_state": {"method": "r²SCAN+rVV10", "program": "dft", "energy_above_hull_meV_per_atom": 67, "magnetic_order": "none"}, "notes_on_the_results": {"notes": ["The Born charges, as means over directions and each element's atoms, are 2.52 for Zn, 5.57 for W and −2.02 for O. A line's dipole needn't follow from the mean Born charges, since their principal values run from 1.63 to 3.18 for Zn, from 4.65 to 7.17 for W and from −3.73 to −0.89 for O.", "The remaining notes are on the crystal's structure and ground state.", "The crystal lies 67 meV per atom above another structure of this formula, a measured one (COD 1520641) in space group P2/c."]}, "run_times": {"this_property": ["r²SCAN+rVV10 finite-difference Γ-point phonons with their ground state (12 atoms, 75 k-points): 53 s on 16 vCPUs (AMD EPYC).", "r²SCAN DFPT permittivity and Born charges with their ground state (12 atoms, 75 k-points, further k-points of its own for the field's response): 10 s on 16 vCPUs (AMD EPYC).", "Together these used 17 vCPU-minutes."]}}